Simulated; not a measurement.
{"series": "Scattering at L12-Al3Zr(111), with adsorbed oxygen", "what_changes": "its amount", "about": "These values are gathered from the members' own records, and the series may have further members that aren't given here. A pair of members is compared in the methods that have both. The methods disagree on it if two put it in opposite orders, each by more than any stated margin, and it's otherwise too close to tell if one is within that margin. Signs are counted likewise. A percentage is null where the mean size is within the margin. Agreement between methods doesn't show that they're right.", "quantities": [{"quantity": "drift_lost", "methods_and_checks": ["Plane-wave PAW DFT in the DFT code gave the probabilities with which the face reflects each Bloch state at the Fermi level of a half-infinite crystal into each other one. Boltzmann's equation then gave what that costs a current along the face, with the crystal's own band velocities and one mean free path for all states. Nothing is fitted. Structures were relaxed in r²SCAN (with rVV10 under a sheet), in cells about 1 nm wide, but for steps and ordered layers. A learned potential first relaxed any defects and roughness, and annealed or melted any cover that was laid at random, which may have ordered. All methods share those structures. Faces and their endings were chosen by their geometry, and not by their energies. drift_lost is 0 for a face that keeps every electron's velocity along it, and 1 for a diffuse one, and it passes 1 where electrons are turned back. One minus it is the specularity that gives a thick film the same resistivity under Fuchs' boundary condition on this crystal's own Fermi surface. That isn't the one that the free-electron formula would fit, nor the share that keeps its wavevector. The added resistivity times the thickness is for one such face on a film that is much thicker than the mean free path, and doesn't depend on that path. Both are means over the current's directions in the face, unless one is named. A point defect's cross-section is the rise in drift_lost over the flat bare face's, times the area for each defect. The atoms are frozen. Left out are roughness on scales beyond the cell, any conduction by surface states or by a covering layer itself, collisions while an electron lingers at the face, and a thin film's own quantised bands. This method missed its lab check. The main method differed from 14 measured rises in resistivity of thin single-crystal films, of 6 elemental metals, by a factor of 1.8 on average (all too low), with a guessed roughness or cover and the other face diffuse. In the one magnet it was over fourfold too low. It differed from 12 measured effects of covering or roughening a face by a factor of 2.0 on average, and on differences between one metal's covers did hardly better than predicting none. Nearly all of those measurements are from one laboratory. No compound has a firm check. Earlier calculations of scattering at faces missed too. For adsorbates in eight small cells, a cutoff of 570 eV, a thicker slab and a denser self-consistent mesh each moved drift_lost by at most 1.5%, four times the summed k-points by at most 3% (but one bare face's by 7%), and a deeper and finer relaxation by at most 6%. Cells 1.5 times as wide moved it by at most 3% for four rough faces and by +13% for an oxidised one, and raised four lone adsorbates' cross-sections by 0 to 23%. A smearing of 0.2 eV can itself change a face's reflections. Quantum wave packets, in tight-binding models fitted to DFT, were run on wide unrelaxed films 4 to 10 nm thick, with a lifetime of 15 fs. Their rise over the bulk's resistivity was the following multiple of this model's for the same finite film: 1.07 to 1.4 for rough Cu(111) and Cu(100), 1.4 to 1.6 for rough Rh(111), 1.6 to 2.4 for rough Mo(100), 0.8 to 0.9 for flat Cu(111), 1.2 to 1.3 for flat Rh(111), and 1.6 to 1.9 for flat Mo(100). On flat Cu(100) they gave a rise of 2 to 4%, where this model gives under 0.5%."], "members": [{"member": "flat and bare", "r²SCAN": 0.492, "PBEsol": 0.514, "LAK": 0.489}, {"member": "one adsorbed O in the cell", "note": "It has one in each 116 Å². Its own record has a doubt.", "r²SCAN": 0.531, "PBEsol": 0.552, "LAK": 0.53}, {"member": "about 8 O atoms on each nm², laid at random and annealed", "note": "Its own record has a doubt."}, {"member": "about 16 O atoms on each nm², laid at random and annealed", "note": "Its own record has a doubt."}]}]}